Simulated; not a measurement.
{"formula": "Ba2AuN", "space_group": "R-3m", "property": "band gap", "method": {"name": "HSE06, without phonons or spin–orbit coupling, but for the values that name the coupling", "program": "dft", "known_error": "In our tests on 150 semiconductors to which it gave 1 to 4 eV, HSE06 missed the measured gap by 0.3 eV on average, and was up to about 1 eV too narrow in ionic ones."}, "notes": ["HSE06's band edges were sought on its k-mesh, at points where the ground state's bands lie at or near their edges, and where its own levels pointed to a narrower gap. So a place that symmetry doesn't fix is usually taken from those bands, and is only rough.", "The change that spin–orbit coupling makes to the gap is from HSE06 made self-consistent with it.", "In our tests on 16 gaps under 4 eV, HSE06 with the coupling was 0.2 eV narrower than measured on average, and it can be 1 eV narrower in an ionic crystal.", "Coordinates of k are in the reciprocal axes of the conventional cell."], "structure": {"cell": {"a": 4.027, "c": 23.524}, "sites": [["Ba", "6c", 0, 0, 0.23], ["Au", "3a", 0, 0, 0], ["N", "3b", 0, 0, 0.5]], "relaxed_in": "r²SCAN+rVV10", "starting_structure": "a calculated one from the Alexandria database"}, "values": {"band_gap_eV": 1.02, "gap_type": "indirect", "valence_top_at": "near k = (0.27, 0.27, 1.5)", "conduction_bottom_at": "zone-boundary point k = (0.5, 0, 0.5)", "least_direct_gap_eV": 1.1, "least_direct_gap_at": "zone-boundary point k = (0.5, 0, 0.5)", "band_gap_with_spin_orbit_eV": 0.95, "least_direct_gap_with_spin_orbit_eV": 1.01}, "ground_state": {"method": "r²SCAN+rVV10", "program": "dft", "energy_above_hull_meV_per_atom": 39, "band_gap_eV": 0.67, "band_gap_with_spin_orbit_eV": 0.63, "magnetic_order": "none"}, "run_times": {"this_property": ["HSE06 single point with band energies, 2 runs (4 atoms): 6 s (32 k-points, bands at 1 k-point) and 20 s (196 k-points, bands at 3 k-points) on 16 vCPUs (AMD EPYC).", "HSE06+SOC single point with band energies (4 atoms, 32 k-points, bands at 1 k-point): 31 s on 16 vCPUs (AMD EPYC).", "Together these used 15 vCPU-minutes."]}}